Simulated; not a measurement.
{"formula": "AgAlO2", "space_group": "P6_3/mmc", "property": "point defect", "of": {"defect": "N on O's site"}, "method": {"name": "r²SCAN supercell at one k-point, searched from several starting structures in PBEsol, corrected for its size, and set against HSE06's band edges", "program": "VASP 6.6.1, with our DFT code for the band edges and the permittivity, and pydefect 0.10.1 for the correction", "known_error": "Twenty-four acceptors' levels were 0.26 eV from measured ones on average, and mostly too deep; formation energies were 0.5 eV off for Schottky and Frenkel pairs, nearly all in halides, and a like calculation of neutral oxygen vacancies was 0.8 eV off."}, "notes": ["Charges from +1 to −1 were calculated, in a supercell of 96 atoms whose images lie 10.0 Å apart. There, at one mean-value k-point, away from Γ, VASP relaxed six defect structures with PBEsol, and then, with r²SCAN, the best at each charge that the defect held. A relaxation stops, often at its first step in the second functional, once it is predicted to gain under 4 meV more in the first or 8 meV in the second, and that gain is counted. One that runs out of steps may have up to 50 meV left. The size correction (after Kumagai and Oba) uses a static permittivity of 8.1 to 11.0 by axis.", "The remaining notes are on the crystal's structure and ground state.", "r²SCAN puts Cu's and Ag's filled d levels too high, so such a compound's gap is typically 0.8 to 1.5 eV too narrow, and can close."], "caution": "Some of these results are doubtful; see the notes after them.", "structure": {"cell": {"a": 2.88, "c": 12.26}, "sites": [["Ag", "2c", "1/3", "2/3", 0.25], ["Al", "2a", 0, 0, 0], ["O", "4f", "1/3", "2/3", 0.0779]], "relaxed_in": "r²SCAN", "starting_structure": "a measured one from the Crystallography Open Database"}, "values": {"host_band_gap_eV": 2.84, "stable_charges": null, "transition_levels": [{"charges": "0/-1", "above_valence_band_eV": null, "below_conduction_band_eV": null}], "formation_energy_with_fermi_level_at_valence_band_top_eV": {"0": null, "-1": 6.44}, "formation_energy_with_fermi_level_in_mid_gap_eV": 5.02, "growth_for_these_energies": {"chemical_potentials_from_elements_at_0_K_eV": {"N": -1.03, "O": -0.91}, "in_equilibrium_with": ["elemental Ag", "N₂ gas at 1000 K and 1 bar", "solid Al₂O₃ from the Materials Project"]}, "unpaired_electrons": {"0": 1, "-1": 0}}, "ground_state": {"method": "r²SCAN", "program": "our DFT code", "energy_above_hull_meV_per_atom": 0, "magnetic_order": "none"}, "notes_on_the_results": {"notes": ["Aligned by the mean electrostatic potential, HSE06's valence-band top lies 0.72 eV below r²SCAN's, and its conduction-band bottom 0.23 eV above r²SCAN's, whose gap is 1.90 eV with the supercell's settings. Unless it is said below, a deep level stays put while those edges move, so its depth changes by that edge's shift.", "At a charge of −1, it has 3 Al at 1.91 Å and 1 Ag at 2.02 Å, where O had 3 Al at 1.92 Å and 1 Ag at 2.11 Å. At a charge of 0, with one unpaired electron and 35% of the atoms' spin on one Ag and one N, it has 3 Al at 1.92 Å and 1 Ag at 2.01 Å, where O had 3 Al at 1.92 Å and 1 Ag at 2.11 Å.", "By these energies the crystal can't form from O₂ at 1000 K and 1 bar (−1.10 eV for O), so the growth that needs the least of that gas is taken, whether or not it is the best.", "The following capture's numbers are only for information, and aren't settled, since the energy of one of its two charges isn't. At a charge of 0 the defect can capture an electron from the conduction-band bottom, which frees 1.61 eV. The atoms then move, by 0.4 amu^½ Å in mass-weighted distance, and give 0.18 eV to phonons, so the emission peaks at 1.43 eV. Of that relaxation, 0.12 eV is the correction for the cell's size, mostly for the ions' polarisation beyond it. The motion and its forces are only those within the cell. They relax too little within the cell for the phonons' energy to be told from noise, but by a classical estimate the band is 0.23 eV wide at half its height at 300 K. As it came, that energy is 83 meV, for a Huang–Rhys factor of 2.2, which is only for information. The two states' parabolas cross 2.8 eV up, which is the classical barrier to capture without light. Any error in HSE06's gap passes into these energies. With so little relaxation the barrier can't be told from noise either. In our tests in GaN, this method's emission peaks were 0.15 to 0.9 eV too low.", "This method gives each carrier all of its band edge's move from r²SCAN to HSE06, or none of it, though a carrier may really take a part. Carriers that several atoms near the defect share are given none, which may leave the calculated state too low at a charge of 0. Carriers in a wide orbital are given all of it, which raises the calculated state by 1.4 eV at a charge of +1, and may be too much. So the energy at a charge of +1 or 0 turns on that, and isn't settled. That leaves the list of stable charges and the level (0/−1) unsettled.", "These numbers aren't settled, and are only for information. Counted from the valence-band top, the runs put the level (0/−1) at 1.23 eV.", "Only the nearest neighbours are listed, so longer bonds may be left out. HSE06 often makes so wide a gap too narrow, by a few tenths of an eV or, in the widest, by over 2 eV, so levels may lie further from one edge or both than is given, and one just inside the true gap may be missed. The edges' error also passes into the formation energies of charged states, and of those with a shallow or localised carrier.", "With two or more holes, this defect may have a lower structure than the search found, since the atoms around it can then bond or move in more ways than were tried. So the values that this is likeliest to change aren't given, and the others are for the structures that were found."]}, "run_times": {"this_property": ["Our DFT code, r²SCAN single point (8 atoms, 128 k-points): 5 s on 4 vCPUs (AMD EPYC).", "Our DFT code, HSE06 single point with band energies (8 atoms, 128 k-points, bands at 2 k-points): 14 s on 16 vCPUs (AMD EPYC).", "Our DFT code, r²SCAN single point with band energies (8 atoms, 300 k-points, bands at 4 k-points): 5 s on 4 vCPUs (AMD EPYC).", "Our DFT code, r²SCAN DFPT Γ-point phonons, permittivity and Born charges with their ground state (8 atoms, 300 k-points, further k-points of its own for the field's response): 13 s on 16 vCPUs (AMD EPYC).", "pydefect, finite-size charge corrections, 16 runs: 2 to 3 s each on 4 vCPUs, summing to 39 s.", "Its runs, timed or not, include those on the perfect crystal, and any on an element, but not those behind its hull of competing phases."]}}